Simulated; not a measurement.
{"molecule": "MoF5(NH2)", "what": "The cross section and rate for the ionisation of amidopentafluoromolybdenum by electrons, with its polarisability, in the gas", "formula": "H2F5MoN", "ligands": {"NH2": "amido"}, "about": "Each species is calculated as one molecule in vacuum, in its lowest form found. Molecules are chosen to fill series, and some have never been made.", "series": ["The ions of MoF5X, in the gas", "The ions of MoFₙ(NH2), in the gas"], "method": {"structure": "The lowest form found of the neutral, a singlet, from starts that the learned potential OrbMol-v2 proposed. It was relaxed in ωB97X-D3(BJ), in PySCF.", "cross_section": "The binary-encounter-Bethe (BEB) model of Kim and Rudd (Phys. Rev. A 50, 3954), a formula with no fitted constant, on the binding and kinetic energies of Hartree–Fock orbitals from PySCF 2.15.1. Those are in def2-TZVP. The level with the largest share (100%) of the orbital that ωB97X-D3(BJ)'s ion lacks is moved to ωB97M-V's vertical ionisation energy, as is any that lies above that, and the others keep Hartree–Fock's energies, which are often too deep. The rates depend strongly on those levels, so they're rougher than the peak. It's the total over all the ions that a collision gives, but leaves out excitation followed by autoionisation. Orbitals of like energies are listed together. Atoms beyond Ne have that basis uncontracted, and SBKJC core potentials, after Huo and Kim (Chem. Phys. Lett. 319, 576). Ionisation from those cores is left out.", "on_G₀W₀'s_levels": "The same sum, on ωB97X-D3(BJ)'s orbitals in that basis, with their binding energies from PySCF's G₀W₀ (density-fitted, by analytic continuation), and with no level moved. Each estimates a band of the photoelectron spectrum, without spin–orbit coupling, though beyond about 20 eV a real band often breaks up into satellites. Levels that DFT puts deeper than 40 eV only keep DFT's energies, and are marked so. A level's make-up is Löwdin's, in the free atoms' orbitals.", "dipole_and_polarisability": "ωB97M-V without its VV10 term, in PySCF, with all electrons in x2c-TZVPPall and diffuse functions. The polarisability is the electronic part alone, from the dipole in small static fields."}, "checks_against_measurements": ["On 1 measured peak cross section of a transition metal's compound, BEB on Hartree–Fock's levels is off by 0.30 Å² (2.0%), but that is too few to judge. BEB on G₀W₀'s levels is off by 9.7%.", "The rates, and the cross sections away from the peak, aren't checked.", "On 23 measured first photoelectron bands of transition metals' compounds (mostly closed shells), G₀W₀ is off by a mean of 0.25 eV (2.6%) and at most 0.7 eV, which passes the limit of 5% that was set beforehand. Their deeper levels aren't checked.", "On 16 measured polarisabilities (of hydrides, halides, three metallocenes and OsO4), ωB97M-V is off by a mean of 0.31 Å³ (3.6%), which passes the limit of 6% that was set beforehand, as do its trends. It had no case like this one, so this counts as unchecked."], "vertical_ionisation_energy_eV": {"ωB97M-V": 11.68, "PBE0-D3(BJ)": 11.56, "r²SCAN-D4": 11.35, "B2GP-PLYP-D3(BJ)": 11.66, "CCSD(T)": 11.78}, "Hartree–Fock_orbitals_[binding_eV,kinetic_eV,electrons]": [[13.3, 49.8, 2, "moved to the ionisation energy"], [16.6, 70.6, 2], [17.3, 88.3, 6], [18.0, 85.6, 6], [18.8, 81.9, 6], [19.2, 64.9, 2], [19.8, 73.7, 2], [20.3, 70.1, 2], [21.0, 70.1, 4], [21.5, 51.5, 2], [21.8, 77.4, 2], [32.9, 52.8, 2], [42.8, 108.0, 6], [43.9, 104.2, 4], [58.9, 51.5, 6], [90.6, 33.7, 2], [425.9, 601.9, 2], [716.3, 1013.4, 10]], "BEB_cross_section_Å²": {"12 eV": 0.0212, "15 eV": 0.235, "20 eV": 0.961, "30 eV": 3.99, "50 eV": 7.52, "70 eV": 9.12, "100 eV": 9.96, "200 eV": 9.31, "500 eV": 6.23, "1000 eV": 3.99}, "its_peak": {"eV": 118, "Å²": 10.0}, "BEB_rate_coefficient_for_Maxwellian_electrons_m³_per_s": {"kT = 2 eV": {"value": 3.6e-17, "with_the_methods'_highest_and_lowest_ionisation_energies": [3.4e-17, 4.3e-17]}, "kT = 3 eV": {"value": 4.4e-16, "with_the_methods'_highest_and_lowest_ionisation_energies": [4.3e-16, 4.9e-16]}, "kT = 5 eV": {"value": 4.6e-15, "with_the_methods'_highest_and_lowest_ionisation_energies": [4.6e-15, 4.9e-15]}, "kT = 10 eV": {"value": 3.8e-14, "with_the_methods'_highest_and_lowest_ionisation_energies": [3.8e-14, 3.9e-14]}}, "on_G₀W₀'s_levels": {"G₀W₀_levels_[binding_eV,kinetic_eV,electrons,make-up]": [[12.0, 55.6, 2, "69% N 2p, 20% F 2p"], [14.3, 79.0, 2, "64% F 2p, 27% N 2p"], [14.3, 91.2, 2, "97% F 2p"], [14.6, 90.0, 4, "98% F 2p"], [15.2, 87.4, 6, "97% F 2p"], [15.9, 84.1, 6, "95% F 2p"], [16.7, 64.5, 2, "54% F 2p, 21% N 2p"], [16.9, 74.6, 2, "76% F 2p"], [17.2, 66.7, 2, "65% F 2p, 30% Mo 4d"], [17.9, 68.6, 4, "60% F 2p, 27% Mo 4d"], [18.6, 78.2, 2, "69% F 2p, 21% Mo 4d"], [19.1, 45.5, 2, "45% N 2p, 22% F 2p"], [28.1, 53.4, 2, "63% N 2s, 27% H 1s"], [36.1, 109.7, 6, "94% F 2s"], [37.0, 105.2, 4, "85% F 2s"], [51.5, 50.8, 6, "95% Mo 4p", "DFT's"], [78.7, 33.6, 2, "97% Mo 4s", "DFT's"], [393.9, 601.4, 2, "100% N 1s", "DFT's"], [674.4, 1012.9, 10, "100% F 1s", "DFT's"]], "BEB_cross_section_Å²": {"12 eV": 0.00057, "15 eV": 0.247, "20 eV": 2.13, "30 eV": 6.0, "50 eV": 10.1, "70 eV": 11.8, "100 eV": 12.6, "200 eV": 11.4, "500 eV": 7.51, "1000 eV": 4.77}, "its_peak": {"eV": 109, "Å²": 12.6}, "BEB_rate_coefficient_for_Maxwellian_electrons_m³_per_s": {"kT = 2 eV": 5.4e-17, "kT = 3 eV": 7.6e-16, "kT = 5 eV": 7.7e-15, "kT = 10 eV": 5.7e-14}, "agreement": "Its first level, at 11.99 eV, is 3% above ωB97M-V's vertical ionisation energy. Its peak is 26% above that on Hartree–Fock's levels, and its rate at kT = 3 eV is 71% above theirs."}, "in_ωB97M-V": {"dipole_moment_D": 4.07, "mean_polarisability_Å³": 8.72}, "atoms_in_ωB97X-D3(BJ)_Å": "Mo 0.000 0.000 0.000; F -0.470 1.708 0.491; F 1.140 0.866 -1.174; F 0.378 -1.477 -1.027; F 1.454 -0.149 1.111; F -1.689 -0.123 -0.686; N -0.759 -0.906 1.495; H -1.736 -1.172 1.524; H -0.244 -1.158 2.327", "run_times": ["ωB97X-D3(BJ) relaxations of a neutral species, with its vibrations, and its single points in four functionals and with spin–orbit coupling, and its ions at that structure, its Hartree–Fock orbitals and its dipole in small fields, in PySCF (9 atoms): 742 s on 8 vCPUs (Intel Xeon).", "ωB97X-D3(BJ) single points of a neutral and its cation, with the neutral's Hartree–Fock orbitals and G0W0 levels, in PySCF (9 atoms): 121 s on 4 vCPUs (Intel Xeon)."]}